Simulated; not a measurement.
{"formula": "LaRh2Al5", "space_group": "Immm", "property": "electric field gradients and quadrupole couplings", "method": {"name": "r²SCAN", "program": "dft", "known_error": "In our tests on 74 crystals, 83 quadrupole couplings of various elements lay typically 10% from the measured ones, and within 25% four times in five, though small ones can be far off."}, "notes": ["The gradients are for atoms at rest. Vzz is the tensor's principal value of largest size. A coupling is the size of eQVzz/h, for the isotope's tabulated quadrupole moment Q (Stone, IAEA, INDC(NDS)-0833, 2021). A site's number counts its element's sites in the structure's order."], "caution": "Some of these results are doubtful; see the notes after them.", "structure": {"cell": {"a": 4.097, "b": 7.223, "c": 9.879}, "sites": [["La", "2a", 0, 0, 0], ["Rh", "4j", 0.5, 0, 0.2618], ["Al", "2d", 0.5, 0, 0.5], ["Al", "8l", 0, 0.188, 0.3418]], "relaxed_in": "r²SCAN", "starting_structure": "a calculated one from the Alexandria database"}, "values": {"sites": {"La": {"Vzz_1e21_V_per_m2": 15.1, "asymmetry": 0.14, "isotope": "139La", "quadrupole_coupling_size_MHz": 75.1, "highest_NQR_line_MHz": 16.1}, "Rh": {"Vzz_1e21_V_per_m2": 1.69, "asymmetry": 0.26}, "Al1": {"Vzz_1e21_V_per_m2": -5.4, "asymmetry": 0.05, "Vzz_axis": "along c (towards a neighbouring Rh)", "isotope": "27Al", "quadrupole_coupling_size_MHz": 19.1, "highest_NQR_line_MHz": 5.74}, "Al2": {"Vzz_1e21_V_per_m2": 1.96, "asymmetry": 0.7, "Vzz_axis": "along c", "isotope": "27Al", "quadrupole_coupling_size_MHz": 6.94, "highest_NQR_line_MHz": 1.93}}}, "ground_state": {"method": "r²SCAN", "program": "dft", "energy_above_hull_meV_per_atom": 40, "magnetic_order": "none"}, "notes_on_the_results": {"notes": ["By Löwdin's projections, Al1's p orbital along the axis of Vzz holds 0.81 electrons, and the two across it 0.64 each on average; Al2's p orbital along the axis of Vzz holds 0.69 electrons, and the two across it 0.74 each on average. These counts move charge from anions to cations, so they compare only between sites with like neighbours, and to about 0.03 electron. In our tests an imbalance of under 0.2 electron followed the gradient poorly.", "At La and Rh, a coarser mesh of k-points may change the gradient by up to a quarter, or by 0.04 × 10²¹ V/m² where it is small."]}, "run_times": {"this_property": ["r²SCAN single point with electric field gradients, 2 runs (8 atoms): 8 s (1,536 k-points) and 12 s (2,880 k-points) on 16 vCPUs (AMD EPYC).", "r²SCAN single point (8 atoms, 576 k-points): 17 s on 4 vCPUs (AMD EPYC).", "Together these used 6.5 vCPU-minutes."]}}